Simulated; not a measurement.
{"formula": "Fe7Ni5", "space_group": "Cmmm", "property": "magnetocrystalline anisotropy and orbital moments", "method": {"name": "r²SCAN with spin–orbit coupling, in the projected form, by second variation, summed by tetrahedra, without the spins' canting", "program": "dft", "known_error": "On 20 ferromagnetic metals in our tests, given their measured structures and orders, it had the measured easy direction for 16 and the anisotropy constant within a factor of two for 10, but another order can reverse its sign. r²SCAN has no unique form for spins that can tilt. On 60 random magnets with small cells, in the DFT code but with smearing, older PAW data and coarser k-meshes, the spin–orbit part in its multicollinear form, which we trust less, differed from the projected form's by a median of 21%, and had the other sign for 6."}, "notes": ["The anisotropy field is 2K/M, the magnetic hardness is √(K/μ₀M²), and the bound on the energy product is for a coercivity as large as that field.", "The anisotropy is for 0 K, and includes the dipolar energy. We haven't tested the orbital moments against measurements.", "An element's sites are numbered as they come in the structure.", "The remaining notes are on the crystal's structure and ground state.", "r²SCAN puts the magnetic metals Cr, Fe and Co too low in energy beside many of their compounds, so one that has been made can seem unstable, most of all where that element is among its competing phases.", "r²SCAN can give a metal moments that are too large, or that the real one lacks, and can choose the wrong order."], "values": {"anisotropy_constant_MJ_per_m3": 0.18, "anisotropy_energy_meV_per_magnetic_atom": 0.012, "easy_axis": "b", "hard_axis": "a", "direction_is_clear_of_the_k_point_error": true, "anisotropy_field_T": 0.22, "magnetic_hardness_parameter": 0.23, "bound_on_the_energy_product_kJ_per_m3": 313, "spin_magnetisation_T": 2.03, "orbital_moments_μB": {"spins along b": {"Fe1": 0.047, "Fe2": 0.05, "Fe3": 0.055, "Ni1": 0.055, "Ni2": 0.051, "Ni3": 0.054}, "spins along c": {"Fe1": 0.051, "Fe2": 0.052, "Fe3": 0.052, "Ni1": 0.064, "Ni2": 0.059, "Ni3": 0.052}}}, "structure": {"cell": {"a": 5.369, "b": 15.46, "c": 3.302}, "sites": [["Fe", "2a", 0, 0, 0], ["Fe", "4i", 0, 0.172, 0], ["Fe", "8q", 0.2452, 0.4151, 0.5], ["Ni", "2b", 0.5, 0, 0], ["Ni", "4f", 0.25, 0.25, 0.5], ["Ni", "4i", 0, 0.3352, 0]], "relaxed_in": "r²SCAN", "starting_structure": "a calculated one from the Alexandria database"}, "ground_state": {"method": "r²SCAN", "program": "dft", "energy_above_hull_meV_per_atom": 55, "magnetic_order": "ferromagnetic"}, "notes_on_the_results": {"notes": ["Spin–orbit coupling is added to the collinear state by second variation. In r²SCAN the spin moments within atomic spheres are Fe1 2.87, Fe2 3.02, Fe3 2.99, Ni1 0.89, Ni2 0.84, Ni3 0.77 μB. The magnetic atoms are taken to be those of Fe1, Fe2, Fe3, Ni1, Ni2 and Ni3.", "The easiest direction is b. Spins along c cost 0.0125 meV per magnetic atom more, and along a, the hardest, 0.0449. The barrier between the first two is K = 0.175 MJ/m³, to within about 0.009 from the k-points and how they are summed.", "In meV per magnetic atom, the energy along c less that along b is made of +0.0167 from spin–orbit coupling in second variation with smearing, +0.0005 from removing the smearing and −0.0047 from the dipolar fields between the atoms (without a sample's shape). Half the change in each element's spin–orbit energy is Fe +0.0182, Ni −0.0018. That splits what two elements cause together equally between them, and would add up to the first part if second order were exact.", "Orbital moments are means over a site's atoms, projected on orthogonalised (Löwdin) atomic orbitals, in second variation, and positive where parallel to the atom's spin.", "The dipolar part is summed over the spin density of the run without spin–orbit coupling. It leaves out each atom's field on itself, taking an atom to be all the points that lie nearest to it.", "In its projected form, r²SCAN sees the spin density only along the direction that is being tested, so a tilt of the spins away from that direction has no exchange field. Symmetry lets the spins cant when they lie along some of these directions. The projected form leaves out the energy of that canting, which can exceed the whole anisotropy, and reverse its sign.", "The finest k-mesh has 2,304 points. The directions' energies are summed on it by tetrahedra, which have no smearing but converge more slowly with the k-mesh. The density, the spin and orbital moments and the elements' shares have a Gaussian smearing of 0.1 eV. The PAW data and the cutoff, of 561 eV, are the defaults of the DFT code."]}, "run_times": {"this_property": ["r²SCAN single point (12 atoms, 288 k-points, spin-polarised): 23 s on 8 vCPUs (Intel Xeon).", "NumPy and SciPy, dipolar sum over the spin density: 4 s on 8 vCPUs (Intel Xeon).", "r²SCAN single point with force-theorem magnetic anisotropy, continued from the converged state (12 atoms, 288 k-points, 2,304-point k-mesh for the non-self-consistent bands, spin-polarised): 4.0 min on 8 vCPUs (Intel Xeon).", "Together these used 36 vCPU-minutes."]}}